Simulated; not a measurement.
{"formula": "ZnSc2Se4", "space_group": "Fd-3m", "property": "surface energy and band edges", "of": {"face": "(1 0 0)", "terminations": ["Zn, with Sc2Se4 at 1.37 Å beneath it as cut", "Sc2Se4, with Zn at 1.37 Å beneath it as cut"]}, "method": {"name": "r²SCAN on a slab", "program": "dft"}, "notes": ["The cut breaks 6.6 Sc–Se (2.70 Å) and 3.3 Zn–Se (2.47 Å) bonds per nm², for the two new faces together.", "The slab's two sides differ, so its energy and stress are their means, and any pair of numbers is in the order of the terminations.", "The slab is bare and stoichiometric. A learned potential (PET-OMat) chose its cut."], "caution": "Some of these results are doubtful; see the notes after them.", "values": {"mean_surface_energy_J_per_m2": null, "ionisation_energy_eV": null, "electron_affinity_eV": null}, "structure": {"origin_choice": 2, "cell": {"a": 10.999}, "sites": [["Zn", "8a", 0.125, 0.125, 0.125], ["Sc", "16d", 0.5, 0.5, 0.5], ["Se", "32e", 0.2545, 0.2545, 0.2545]], "relaxed_in": "r²SCAN", "starting_structure": "a calculated one from the Materials Project", "slab": {"atoms": 42, "thickness_A": 16.5, "surface_cell": {"a": 7.78, "b": 7.78, "gamma": 90.0}}}, "ground_state": {"method": "r²SCAN", "program": "dft", "energy_above_hull_meV_per_atom": 14, "magnetic_order": "none"}, "notes_on_the_results": {"notes": ["As cut, the slab seems to have an electric field inside, from a polar cut or from charge that passes between its sides, and it wasn't relaxed. Another termination of this face needn't have one. Such a field tilts a slab's levels, and makes its energy depend on its thickness. So its figures are unreliable, and none is given as a value.", "The remaining notes are on the crystal's structure and ground state.", "At its size, the gap in r²SCAN is typically 20 to 40% too narrow, by our tests, and can be under half the real one."], "on_the_method": {"known_error": "None applies, since it gives no value."}}, "run_times": {"this_property": ["The learned potential PET-OMat, first guess at the structure, which DFT may not use (14 atoms): 7 s on 4 vCPUs (Intel Xeon).", "The learned potential PET-OMat, screening and relaxations of candidate slabs, 3 runs (at most 128 atoms): from 63 s (1 face) to 5.8 min (8 faces) on 16 vCPUs, summing to 8.1 min.", "r²SCAN single point, 14 runs: from 22 s (56 atoms, 6 k-points, cell with vacuum) to 5.7 min (70 atoms, 35 k-points, cell with vacuum) on 16 vCPUs, summing to 26 min.", "r²SCAN single point, 8 runs: from 15 s (14 atoms, 112 k-points) to 2.1 min (14 atoms, 595 k-points) on 4 vCPUs (AMD EPYC), summing to 9.7 min.", "r²SCAN relaxation in a fixed cell (56 atoms, 6 k-points, cell with vacuum, 6 steps): 4.8 min on 4 vCPUs (Intel Xeon 6975P-C).", "r²SCAN relaxation in a fixed cell, 5 runs (cell with vacuum): from 39 s (42 atoms, 9 k-points, 5 steps) to 2.8 min (84 atoms, 6 k-points, 8 steps) on 16 vCPUs (AMD EPYC), summing to 7.0 min.", "r²SCAN single point with band energies, 3 runs (bands at 14 k-points, cell with vacuum): from 2.0 min (84 atoms, 12 k-points) to 4.3 min (84 atoms, 8 k-points) on 16 vCPUs (AMD EPYC), summing to 9.3 min.", "r²SCAN single point with band energies (14 atoms, 4×4×4 k-mesh, bands at 1 k-point): 11 s on 4 vCPUs (AMD EPYC).", "HSE06 single point (14 atoms, 4×4×4 k-mesh): 31 s on 16 vCPUs (AMD EPYC).", "HSE06 single point, 3 runs (6 k-points, cell with vacuum): from 3.0 min (42 atoms) to 7.4 min (56 atoms) on 16 vCPUs (AMD EPYC), summing to 16 min.", "Together these used 19 vCPU-hours.", "These runs were for 5 cuts of its faces together."]}}